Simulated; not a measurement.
{"material": "amorphous SiO₂/largely crystalline HfO₂ with an oxide layer of 50% Al and 50% In", "family": "dipole layers between amorphous silica and largely crystalline hafnia", "design": {"dopant": "Al", "codopant": "In", "share": 50}, "added_cations_1e14_per_cm2": {"Al": 3.63, "In": 3.63}, "method": "Learned potentials made this structure. NEP89 quenched the two films, and PET-MAD relaxed them, and then, with every mass set to 25 u, melted the middle of the stack at 5000 K, held it at 3200 K for 4.5 ps, cooled it to 1400 K in 9 ps and then to 100 K, and relaxed it. r²SCAN at 500 eV (PAW, Γ point, dipole correction) then relaxed it for up to 12 steps, towards 0.12 eV/Å. Atoms tagged 0 stayed where the potentials put them, and those tagged 2 moved as one body. The undoped stacks' and crystalline oxides' values were calculated beforehand in the DFT code, with the same PAW files. A threshold shift is the vacuum step of a blank, which is the same stack with a layer of HfO₂, less this stack's.", "check_against_measurements": "This method missed its check: for six elements, differences between mean shifts were 0.32 V off, where 0.25 was allowed and predicting no change gives 0.44. That supports a large change's direction, and not its size. The other quantities are unchecked. Measured with Al alone, in other stacks: +40 mV for each 10¹⁴/cm² (Suarez-Segovia et al., IEEE Electron Device Letters), and +0.12 V for 0.56 nm of its oxide (Zheng et al., IEEE Transactions on Electron Devices, 2022). No measured shift was compared for In.", "limits": "There is no silicon channel, gate metal or fixed charge, and the layer was put at the interface by hand. The potentials have no explicit long-range electrostatics. PET-MAD's energies favour large dipoles more than r²SCAN's do, so it probably exaggerates differences between layers. The slab's free faces can set its gap. The melt's height is fixed by an assumed volume for each oxide, which the added thickness mostly repeats.", "note": "This is one small glass. Its step scatters from glass to glass by 0.6 to 1.2 V, depending on the layer, so only the mean of many is a prediction. A state's shares are as the DFT code divides it among the atoms, and another division would give other shares.", "zero_of_the_shifts": "The blank only adds HfO₂ to HfO₂, which should shift nothing, yet its vacuum step lies 0.26 ± 0.05 V from that of the stack with no layer, for an unknown cause. So the zero of these shifts is unsure by about that much, and those from the blank were mostly more negative than the measured ones.", "threshold_shift_of_all_cells_V": {"mean": 0.037, "standard_error": 0.075, "cells": 128, "mean_from_the_stack_with_no_layer": 0.302}, "r2SCAN": {"vacuum_step_hafnia_less_silica_eV": -1.097, "slab_gap_eV": 2.961, "highest_filled_state_shares": {"O": 0.95, "Si": 0.0, "Hf": 0.05, "Al": 0.0, "In": 0.0}, "lowest_empty_state_shares": {"O": 0.54, "Si": 0.04, "Hf": 0.03, "Al": 0.01, "In": 0.38}, "threshold_shift_V": -0.76, "largest_force_left_eV_per_angstrom": 0.476, "dopants": {"Al": {"effective_coordination_number": 4.37, "oxygen_bond_angstrom": 1.822, "share_of_its_oxygens_on_Si": 0.36, "share_of_its_oxygens_on_Hf": 0.5}, "In": {"effective_coordination_number": 4.45, "oxygen_bond_angstrom": 2.111, "share_of_its_oxygens_on_Si": 0.31, "share_of_its_oxygens_on_Hf": 0.62}}, "Si_O_Si_bridges": 42, "oxygens_on_one_Si": 12, "O_O_bonds": 0}, "structure_from_the_learned_potentials": {"cell_angstrom": [10.5, 10.5, 29.0], "elements": "O O Si O Si O O O O O Si Si O O O O O O O Si O O Si O O O O O Si O O O O Si O Si O Si O O Si O O O Si O O O Si O Si Si Si Si Si O O O O O O O O O Si Si Si Si O Si O Si Hf O O O Hf Hf O O O O O O Hf Hf O O O O O O O O O O O O O O O Hf Hf O O Hf Hf O O Hf Hf O O O Hf O O Hf Hf Hf O Hf O O O O O Hf O O Hf Hf O Hf O O O O Hf Hf O O Hf Hf O Al Al O Al O In In O O Al In O O O In O O O O", "tags": "00010011011110000011101100110101000001010110010010111111110011111000000011221221212122212111122122222211211112222122112211212112221121111212111211111111111111111111", "positions_angstrom": [[3.497, 2.172, 6.341], [4.709, 10.22, 8.668], [0.591, 2.062, 8.702], [7.487, 2.615, 9.232], [2.102, 1.363, 6.351], [1.678, 7.81, 5.243], [0.719, 1.786, 10.264], [1.712, 3.795, 11.372], [9.574, 1.588, 8.359], [8.383, 0.769, 10.73], [6.945, 3.992, 9.759], [7.681, 6.268, 11.388], [5.62, 3.775, 10.716], [1.025, 2.388, 5.685], [9.637, 4.157, 6.434], [4.038, 8.484, 5.895], [7.383, 0.137, 8.31], [5.687, 0.768, 6.501], [4.503, 8.352, 11.057], [4.892, 5.114, 11.374], [0.104, 5.833, 10.255], [10.448, 8.305, 8.976], [4.599, 1.053, 9.676], [7.978, 4.791, 10.73], [1.365, 6.654, 7.623], [8.922, 6.267, 8.054], [8.388, 7.292, 10.354], [2.294, 7.865, 9.897], [2.509, 8.99, 6.001], [10.311, 7.282, 14.734], [2.26, 10.498, 5.476], [3.33, 1.636, 10.543], [4.19, 7.248, 8.271], [8.236, 1.189, 9.178], [9.948, 6.637, 5.708], [6.011, 10.142, 7.642], [7.526, 5.428, 6.014], [3.845, 7.412, 9.925], [5.747, 3.474, 6.415], [5.87, 8.308, 13.73], [4.978, 2.168, 6.955], [8.099, 6.892, 12.877], [9.834, 4.484, 12.507], [4.911, 2.234, 8.598], [9.001, 5.64, 6.562], [6.074, 6.222, 11.541], [5.216, 6.1, 6.375], [1.629, 1.094, 7.899], [0.617, 5.026, 11.623], [0.963, 3.523, 8.062], [7.392, 8.365, 13.312], [9.638, 6.895, 9.392], [7.099, 0.398, 11.653], [1.924, 2.174, 11.249], [9.488, 8.446, 15.467], [3.834, 5.839, 10.416], [4.318, 4.483, 12.732], [1.792, 1.332, 12.624], [6.573, 4.87, 8.468], [2.074, 9.091, 7.553], [1.207, 6.042, 12.743], [5.768, 0.792, 10.781], [4.13, 0.074, 13.007], [6.815, 1.29, 13.012], [2.874, 0.781, 13.74], [6.244, 4.941, 6.861], [4.938, 7.596, 6.903], [1.471, 7.997, 8.549], [6.199, 8.6, 7.175], [1.042, 6.544, 6.024], [1.518, 5.007, 5.74], [0.704, 3.779, 6.46], [1.16, 1.141, 18.559], [3.085, 1.951, 18.827], [6.335, 6.482, 21.942], [9.835, 3.959, 21.752], [6.462, 3.866, 19.644], [8.085, 5.367, 22.234], [8.081, 9.246, 23.688], [8.406, 2.851, 19.179], [6.335, 3.958, 21.75], [8.04, 5.215, 20.119], [2.834, 6.481, 21.944], [8.346, 9.041, 14.461], [4.584, 5.368, 22.234], [1.083, 0.119, 22.22], [8.088, 6.807, 23.754], [7.909, 0.078, 19.847], [9.834, 1.238, 21.934], [3.799, 4.985, 15.414], [1.05, 7.856, 19.28], [1.285, 1.901, 16.526], [6.667, 4.558, 17.767], [4.582, 9.247, 23.692], [4.585, 6.806, 23.757], [2.384, 4.575, 17.765], [6.332, 9.21, 21.738], [4.583, 3.993, 23.703], [9.835, 6.484, 21.932], [4.582, 1.551, 23.749], [9.835, 9.213, 21.736], [6.335, 7.956, 23.325], [5.598, 4.413, 16.044], [6.942, 1.165, 17.131], [2.834, 9.208, 21.738], [7.98, 6.197, 17.283], [9.804, 4.244, 19.635], [9.377, 1.667, 14.876], [4.47, 2.816, 16.796], [1.083, 5.367, 22.233], [9.835, 7.955, 23.319], [1.085, 3.993, 23.705], [1.084, 1.55, 23.751], [0.775, 2.816, 19.543], [2.834, 7.956, 23.325], [2.834, 1.234, 21.933], [9.751, 0.899, 17.745], [4.934, 7.76, 17.235], [9.834, 2.7, 23.332], [6.334, 2.7, 23.33], [1.147, 4.652, 15.152], [2.554, 3.408, 15.999], [8.083, 3.993, 23.706], [9.919, 5.594, 18.052], [2.833, 3.957, 21.749], [6.359, 3.251, 14.665], [4.573, 4.676, 19.984], [4.583, 0.118, 22.218], [1.08, 6.806, 23.754], [6.334, 1.234, 21.936], [9.972, 5.373, 14.285], [2.75, 3.807, 19.624], [8.084, 1.551, 23.753], [2.618, 9.002, 19.585], [1.265, 10.474, 20.127], [5.852, 2.035, 19.315], [8.77, 7.948, 16.813], [1.083, 9.246, 23.691], [1.386, 6.421, 18.071], [8.084, 0.121, 22.219], [4.529, 10.128, 19.802], [0.08, 9.63, 15.867], [4.813, 1.097, 17.979], [2.834, 2.7, 23.328], [3.227, 8.064, 13.848], [10.351, 0.947, 16.04], [4.416, 8.768, 12.811], [8.478, 5.249, 15.619], [8.148, 1.227, 18.508], [6.032, 6.438, 16.175], [5.131, 2.6, 13.05], [2.555, 6.284, 14.302], [3.541, 7.384, 18.609], [7.407, 9.373, 12.031], [1.879, 9.23, 16.107], [7.437, 1.518, 15.116], [5.014, 9.696, 17.137], [2.275, 10.429, 14.931], [2.258, 9.975, 17.731], [6.452, 9.194, 19.638], [2.054, 7.474, 16.385], [1.225, 5.239, 20.039], [6.508, 7.538, 18.463], [3.429, 2.228, 14.355]]}, "structure_after_r2SCAN": {"cell_angstrom": [10.5, 10.5, 29.0], "elements": "O O Si O Si O O O O O Si Si O O O O O O O Si O O Si O O O O O Si O O O O Si O Si O Si O O Si O O O Si O O O Si O Si Si Si Si Si O O O O O O O O O Si Si Si Si O Si O Si Hf O O O Hf Hf O O O O O O Hf Hf O O O O O O O O O O O O O O O Hf Hf O O Hf Hf O O Hf Hf O O O Hf O O Hf Hf Hf O Hf O O O O O Hf O O Hf Hf O Hf O O O O Hf Hf O O Hf Hf O Al Al O Al O In In O O Al In O O O In O O O O", "tags": "00010011011110000011101100110101000001010110010010111111110011111000000011221221212122212111122122222211211112222122112211212112221121111212111211111111111111111111", "positions_angstrom": [[3.497, 2.172, 6.341], [4.709, 10.22, 8.668], [0.591, 2.062, 8.702], [7.507, 2.612, 9.317], [2.102, 1.363, 6.351], [1.678, 7.81, 5.243], [0.717, 1.834, 10.269], [1.914, 3.897, 11.102], [9.574, 1.588, 8.359], [8.394, 0.604, 10.681], [6.984, 4.018, 9.768], [7.679, 6.301, 11.303], [5.64, 3.786, 10.751], [1.025, 2.388, 5.685], [9.637, 4.157, 6.434], [4.038, 8.484, 5.895], [7.383, 0.137, 8.31], [5.687, 0.768, 6.501], [4.423, 8.251, 11.14], [4.886, 5.216, 11.236], [0.186, 5.872, 10.19], [10.448, 8.305, 8.976], [4.615, 1.045, 9.655], [8.026, 4.788, 10.75], [1.365, 6.654, 7.623], [8.922, 6.267, 8.054], [8.461, 7.323, 10.347], [2.287, 7.901, 9.896], [2.509, 8.99, 6.001], [10.294, 7.043, 14.335], [2.26, 10.498, 5.476], [3.326, 1.608, 10.438], [4.19, 7.248, 8.271], [8.236, 1.189, 9.178], [9.948, 6.637, 5.708], [6.011, 10.142, 7.642], [7.526, 5.428, 6.014], [3.813, 7.398, 9.909], [5.747, 3.474, 6.415], [5.797, 8.252, 13.909], [4.978, 2.168, 6.955], [7.871, 6.831, 12.827], [10.176, 4.505, 12.46], [4.911, 2.234, 8.598], [9.001, 5.64, 6.562], [6.07, 6.317, 11.11], [5.216, 6.1, 6.375], [1.629, 1.094, 7.899], [0.866, 5.122, 11.509], [0.963, 3.523, 8.062], [7.321, 8.288, 13.356], [9.677, 6.896, 9.37], [7.096, 0.312, 11.609], [1.998, 2.286, 11.12], [9.745, 8.31, 15.152], [3.757, 5.797, 10.281], [4.456, 4.779, 12.711], [1.938, 1.588, 12.553], [6.573, 4.87, 8.468], [2.074, 9.091, 7.553], [1.628, 6.087, 12.542], [5.796, 0.833, 10.752], [4.198, 0.031, 12.797], [6.984, 1.252, 12.936], [3.096, 0.948, 13.487], [6.244, 4.941, 6.861], [4.938, 7.596, 6.903], [1.471, 7.997, 8.549], [6.199, 8.6, 7.175], [1.042, 6.544, 6.024], [1.518, 5.007, 5.74], [0.704, 3.779, 6.46], [1.864, 1.039, 17.934], [3.796, 1.994, 17.982], [7.07, 6.4, 21.452], [10.57, 3.877, 21.263], [7.147, 3.81, 19.198], [8.82, 5.285, 21.745], [8.816, 9.164, 23.198], [9.1, 2.797, 18.657], [7.07, 3.876, 21.261], [8.765, 5.202, 19.531], [3.57, 6.399, 21.454], [8.422, 8.931, 14.364], [5.319, 5.286, 21.744], [1.818, 0.037, 21.73], [8.823, 6.725, 23.265], [8.633, 0.054, 19.278], [10.569, 1.156, 21.444], [4.559, 5.216, 15.256], [1.95, 7.706, 19.124], [1.894, 2.083, 16.083], [7.11, 4.693, 17.437], [5.317, 9.165, 23.202], [5.32, 6.724, 23.268], [3.186, 4.626, 17.462], [7.067, 9.128, 21.249], [5.318, 3.911, 23.214], [10.57, 6.402, 21.443], [5.317, 1.469, 23.259], [10.57, 9.131, 21.247], [7.07, 7.874, 22.835], [6.457, 4.665, 15.547], [7.716, 1.338, 16.611], [3.57, 9.126, 21.248], [8.676, 6.118, 17.26], [10.57, 4.094, 19.174], [10.099, 1.843, 14.397], [5.393, 2.85, 16.117], [1.818, 5.285, 21.743], [10.57, 7.873, 22.83], [1.82, 3.911, 23.215], [1.819, 1.468, 23.261], [1.519, 2.674, 19.054], [3.57, 7.874, 22.836], [3.568, 1.152, 21.443], [10.494, 0.802, 17.132], [5.76, 7.851, 16.619], [10.569, 2.618, 22.843], [7.069, 2.618, 22.841], [1.872, 4.582, 14.904], [3.344, 3.426, 15.824], [8.818, 3.911, 23.217], [10.675, 5.517, 17.692], [3.568, 3.875, 21.26], [7.09, 3.601, 13.984], [5.268, 4.611, 19.579], [5.318, 0.036, 21.729], [1.814, 6.724, 23.265], [7.069, 1.152, 21.447], [10.49, 5.111, 14.308], [3.463, 3.674, 19.203], [8.819, 1.469, 23.263], [3.368, 9.015, 19.023], [2.065, 10.472, 19.591], [6.469, 2.014, 18.887], [9.333, 7.869, 16.639], [1.818, 9.164, 23.201], [2.11, 6.395, 17.739], [8.819, 0.039, 21.73], [5.204, 10.076, 19.432], [0.399, 9.462, 15.235], [5.671, 1.229, 17.345], [3.569, 2.618, 22.839], [3.178, 8.269, 13.986], [11.138, 0.873, 15.365], [4.425, 8.803, 12.829], [8.986, 4.865, 15.617], [8.952, 1.179, 17.943], [7.004, 6.584, 15.689], [5.529, 2.853, 12.848], [3.063, 6.174, 14.058], [4.184, 7.476, 17.748], [7.144, 9.27, 12.045], [2.22, 8.974, 15.44], [8.157, 1.874, 14.634], [5.907, 9.789, 16.782], [2.309, 10.658, 14.63], [2.736, 9.803, 17.096], [7.106, 9.239, 19.128], [2.04, 7.279, 16.003], [1.941, 5.073, 19.631], [7.083, 7.484, 18.097], [3.909, 2.281, 14.024]]}, "run_times": ["melt and quench of 2 cells with the learned potential PET-MAD, 64 runs (164 atoms): 1,983 to 5,738 s each on 4 vCPUs (AMD EPYC, Intel Xeon).", "r²SCAN relaxation, 128 runs (164 atoms): 97 to 1,461 s each on 16 vCPUs (AMD EPYC, Intel Xeon).", "HSE06 single point, 4 runs (164 atoms): 412 to 609 s each on 16 vCPUs (AMD EPYC)."]}